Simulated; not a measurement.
{"formula": "MnCoPt2", "space_group": "P4/mmm", "property": "orbital make-up of the electronic states", "method": {"name": "r²SCAN, with Löwdin's projections of the states", "program": "our DFT code", "known_error": "In our tests on 61 crystals, our DFT code and VASP agreed within 0.05 eV on a centre and 1 point on a share nine times in ten, but another choice of orbitals often changes a share by 10 to 60% of itself, and typically moves a centre by 0.1 eV, or by 0.3 for an early metal's d and 0.7 for a metal's p."}, "notes": ["Our DFT code projects the states on free atoms' orbitals, made orthogonal by Löwdin's method, and our own script averages over energy, so counts and shares are approximate.", "A shell's centre is the mean energy of the middle 80% of its filled states, over all its element's atoms, and its marks are the means around their 10% and 90% points. Its count includes its share of the bonds, so a formally empty shell has one too.", "Energies are from the Fermi level, and states are counted down to −12 eV. A shell may have gaps between its marks, so its centre is a mean and needn't be a level. Weight in a distant band can pull a mark far out, and the centre too.", "Densities of states are of both spins, and are converged to about 5%, except beside narrow peaks and in dips. Those at the Fermi level are averaged over about 0.1 eV, so beside a steep edge they take in its tail.", "The rest of the states lies in shells that aren't named, such as most elements' outer s, or in no orbital, as between the atoms. Most metals' empty p shells aren't projected on, so their neighbours' counts and shares take in part of that weight.", "These states are calculated without spin–orbit coupling, which would split Pt 5d.", "The remaining notes are on the crystal's structure and ground state.", "r²SCAN puts the magnetic metals Cr, Fe and Co too low in energy beside many of their compounds, so one that has been made can seem unstable, most of all where that element is among its competing phases.", "r²SCAN can give a metal moments that are too large, or that the real one lacks, and can choose the wrong order."], "caution": "The crystal's structure or ground state is in some doubt; see the notes after the results.", "values": {"filled_shells": {"Mn 3d": {"electrons_per_atom": 5.5, "centre_eV": -2.85, "lower_mark_eV": -5.3, "upper_mark_eV": -1.0}, "Co 3d": {"electrons_per_atom": 7.6, "centre_eV": -2.69, "lower_mark_eV": -5.1, "upper_mark_eV": -0.8}, "Pt 5d": {"electrons_per_atom": 9.1, "centre_eV": -3.66, "lower_mark_eV": -5.8, "upper_mark_eV": -1.4}}, "states_at_the_fermi_level_per_eV_per_atom": 0.38, "mean_states_per_eV_per_atom_in_ranges_from_the_fermi_level": {"−1.5 to 0 eV": 1.03, "−0.3 to 0 eV": 0.46, "0 to 0.3 eV": 0.37, "0 to 1.5 eV": 0.55}, "shares_at_the_fermi_level_percent": {"Co 3d": 28, "Pt 5d": 26, "Mn 3d": 17, "the rest": 28}, "states_at_the_fermi_level_per_eV_per_atom_of_its_element": {"Mn 3d": 0.26, "Co 3d": 0.43, "Pt 5d": 0.2}}, "structure": {"cell": {"a": 3.923, "c": 3.662}, "sites": [["Mn", "1a", 0, 0, 0], ["Co", "1c", 0.5, 0.5, 0], ["Pt", "2e", 0, 0.5, 0.5]], "relaxed_in": "r²SCAN", "starting_structure": "a calculated one from the Alexandria database"}, "ground_state": {"method": "r²SCAN", "program": "our DFT code", "energy_above_hull_meV_per_atom": 36, "magnetic_order": "antiferromagnetic"}, "notes_on_the_results": {"notes": ["Within 1.5 eV of the Fermi level the density of states, per eV and atom and averaged over about 0.1 eV, is highest (1.61) at −1.10 eV. Within 1.5 eV of the Fermi level it is lowest (0.22) at +1.40 eV.", "The remaining notes are on the crystal's structure and ground state.", "In its magnetic order, a distortion strains the crystal by up to 0.4%, which is averaged out in the structure that is given."]}, "run_times": {"this_property": ["Our DFT code, r²SCAN single point with density of states (8 atoms, 490 k-points, 2,592-point k-mesh for the density of states, spin-polarised): 62 s on 16 vCPUs (AMD EPYC)."]}}